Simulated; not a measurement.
{"formula": "Hf5Fe4Co", "space_group": "P4/mmm", "property": "relaxed structure and formation energy", "method": {"name": "r²SCAN", "program": "our DFT code", "known_error": "On magnetic metals in our tests, it missed measured formation enthalpies by 0.08 eV per atom and volumes by 2% on average. Its competing phases and elements may have used any of our builds. Put on one zero, their energies agreed within 0.13 meV per atom in nine of ten, but about one magnetic run in fifty ended in another state."}, "notes": ["A learned potential took the relaxation's first steps, and DFT finished it. No distortion of lower symmetry was looked for, except any that an order of spins or orbitals brings, so the crystal may be unstable against one.", "The values with spin–orbit coupling rest on a further run, with no atom moved and the spins started along c. All the others leave it out. In our tests on six compounds, our DFT code and VASP differed by 0.01 eV per atom on average in the coupling's effect on the formation energy.", "The hull is built from a list of measured and predicted phases of these elements, in the same method. Most of those were relaxed by a learned potential and then loosely by DFT, which in a few left the potential's cell as it was.", "In our tests the cohesive energies of 22 transition metals missed by 0.4 eV per atom on average, and a compound carries its elements' errors in proportion.", "The states at the Fermi level are averaged over about 0.1 eV.", "A label such as Hf1 counts that element's sites, in the structure's order.", "The formation energy is relative to hcp Hf, ferromagnetic bcc Fe and ferromagnetic fcc Co (lower in r²SCAN than its usual form).", "Our list of phases has no other structure of this formula, so none was compared.", "r²SCAN puts the magnetic metals Cr, Fe and Co too low in energy beside many of their compounds, so one that has been made can seem unstable, most of all where that element is among its competing phases. In our tests, the formation energies of CoSb, Co₂P, Zr₂Co, HfCo₂, FeGe, FeSi and Cr₃Si lay about 0.1 to 0.2 eV per atom above measured ones, but those of Pt's alloys with Cr or Fe (CrPt₃, FePt, FePt₃ and Fe₃Pt) lay about as far below.", "r²SCAN can give a metal moments that are too large, or that the real one lacks, and can choose the wrong order."], "caution": "Some of these results are doubtful; see the notes after them.", "structure": {"cell": {"a": 3.133, "c": 15.803}, "sites": [["Hf", "1a", 0, 0, 0], ["Hf", "2g", 0, 0, 0.1985], ["Hf", "2g", 0, 0, 0.3975], ["Fe", "2h", 0.5, 0.5, 0.0997], ["Fe", "2h", 0.5, 0.5, 0.2995], ["Co", "1d", 0.5, 0.5, 0.5]], "relaxed_in": "r²SCAN", "before_relaxation": {"source": "a calculated one from the Alexandria database", "space_group": "P4/mmm", "cell": {"a": 3.141, "c": 15.675}, "sites": [["Hf", "1a", 0, 0, 0], ["Hf", "2g", 0, 0, 0.2003], ["Hf", "2g", 0, 0, 0.3994], ["Fe", "2h", 0.5, 0.5, 0.1002], ["Fe", "2h", 0.5, 0.5, 0.3014], ["Co", "1d", 0.5, 0.5, 0.5]]}}, "values": {"formation_energy_eV_per_atom": -0.185, "energy_above_hull_meV_per_atom": 51, "cohesive_energy_eV_per_atom": 5.71, "band_gap_eV": 0.0, "states_at_fermi_level_per_eV_per_atom": 0.37, "unenhanced_sommerfeld_coefficient_mJ_per_K2_per_mol_of_atoms": 0.88, "density_g_per_cm3": 12.57, "volume_Å3_per_atom": 15.51, "magnetic_order": "antiferromagnetic", "kind_of_order_is_decided_in_this_method": true, "net_moment_μB_per_formula_unit": 0.0, "formation_energy_with_spin_orbit_eV_per_atom": -0.198, "band_gap_with_spin_orbit_eV": 0.0, "states_at_fermi_level_with_spin_orbit_per_eV_per_atom": 0.38, "dimensions_of_bonding": 3, "is_polar": false, "nearest_neighbours_Å": {"Hf–Fe": 2.7, "Hf–Co": 2.74}, "neighbours": {"Hf1": "8 Fe at 2.72 Å and 6 Hf (4 at 3.13 and 2 at 3.14 Å)", "Hf2": "8 Fe (4 at 2.71 and 4 at 2.73 Å) and 6 Hf (4 at 3.13 and 2 at 3.14 Å)", "Hf3": "4 Fe at 2.70 Å, 4 Co at 2.74 Å and 6 Hf (4 at 3.13, 1 at 3.14 and 1 at 3.24 Å)", "Fe1": "8 Hf (4 at 2.71 and 4 at 2.72 Å) and 6 Fe (4 at 3.13, 1 at 3.15 and 1 at 3.16 Å)", "Fe2": "8 Hf (4 at 2.70 and 4 at 2.73 Å), 5 Fe (4 at 3.13 and 1 at 3.16 Å) and 1 Co at 3.17 Å", "Co": "8 Hf at 2.74 Å, 4 Co at 3.13 Å and 2 Fe at 3.17 Å"}, "lowest_mixture_of_other_formulas": [{"formula": "HfFe2", "space_group": "Fd-3m", "share_of_atoms": 0.6, "formation_energy_eV_per_atom": -0.256, "structure_is_from": "the Materials Project"}, {"formula": "HfCo", "space_group": "Pm-3m", "share_of_atoms": 0.2, "formation_energy_eV_per_atom": -0.412, "structure_is_from": "the Materials Project"}, {"formula": "Hf", "share_of_atoms": 0.2}], "energy_above_that_mixture_meV_per_atom": 51}, "notes_on_the_results": {"notes": ["The relaxed crystal is itself among the listed phases, one from Alexandria.", "In its magnetic order, a distortion strains the crystal by up to 0.7%, which is averaged out in the structure that is given."]}, "run_times": {"relaxation_and_ground_state": ["The learned potential PET-OMat, first guess at the structure, which DFT may not use (10 atoms): 8 s on 4 vCPUs (AMD EPYC).", "Our DFT code, r²SCAN single point, 19 runs (10 atoms): from 13 s (324 k-points, light settings) to 2.2 min (324 k-points, spin-polarised, light settings) on 4 vCPUs (AMD EPYC), summing to 17 min.", "Our DFT code, r²SCAN single point, 24 runs (spin-polarised): from 23 s (20 atoms, 196 k-points, light settings) to 2.4 min (40 atoms, 128 k-points, light settings) on 16 vCPUs (AMD EPYC), summing to 19 min.", "Our DFT code, r²SCAN relaxation, 10 runs (spin-polarised): from 21 s (10 atoms, 288 k-points, 5 steps) to 1.8 min (20 atoms, 288 k-points, 4 steps) on 16 vCPUs (AMD EPYC), summing to 7.5 min.", "Our DFT code, r²SCAN single point (10 atoms, 288 k-points, spin-polarised, light settings): 76 s on 4 vCPUs (AMD EPYC).", "Our DFT code, r²SCAN single point with band energies (20 atoms, 288 k-points, bands at 158 k-points, spin-polarised): 2.3 min on 16 vCPUs (AMD EPYC).", "Our DFT code, r²SCAN single point with density of states (20 atoms, 72 k-points, 576-point k-mesh for the density of states, spin-polarised): 56 s on 16 vCPUs (AMD EPYC).", "Our DFT code, r²SCAN+SOC single point with density of states (20 atoms, 72 k-points, 576-point k-mesh for the density of states): 4.3 min on 16 vCPUs (AMD EPYC).", "Together these used 10 vCPU-hours."]}}